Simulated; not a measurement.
{"formula": "HgIn2PaBr6", "space_group": "C2", "property": "magnetic ordering temperature, exchange couplings and magnons", "method": {"name": "r²SCAN+rVV10 fit to collinear orders' energies, with a classical Monte Carlo", "program": "The DFT code and UppASD 6.0.2", "known_error": "Our tests had too few crystals with such spins to give its error."}, "notes": ["These values belong to the calculated collinear order, which may well not be the real one, and another order would have others.", "The couplings are from the energies of collinear orders, with the relaxed crystal held. 14 runs were made, in cells of up to 40 atoms. The k-meshes have 18 to 36 points.", "The Curie–Weiss temperature is much rougher than an ordering temperature, and can have the wrong sign where couplings compete.", "With the same couplings, quantum spins S would have mean-field and Curie–Weiss temperatures (S + 1)/S times as large as these classical ones.", "The remaining notes are on the crystal's structure and ground state.", "Few compounds of Pa have been made, so a missing competing phase is likelier than usual.", "A partly filled 5f shell has several states in r²SCAN, and a calculation can end in one that is up to 0.1 eV per atom above the lowest, with another gap and another ranking of the magnetic orders.", "r²SCAN puts the filled 5f levels of protactinium too high and the empty ones too low, so the real gap may be much wider than r²SCAN's, as it was by 1.5 to 2 eV in our tests of three dioxides.", "The ground state's two gaps alone don't show whether spin–orbit coupling has inverted the bands.", "r²SCAN+rVV10 can choose the wrong magnetic order, or give one to a crystal that really has none."], "caution": "The crystal's structure or ground state is in some doubt; see the notes after the results.", "values": {"curie_temperature_K": null}, "structure": {"cell": {"a": 8.201, "b": 11.086, "c": 7.38, "beta": 105.13}, "sites": [["Hg", "2a", 0, 0, 0], ["In", "4c", 0.1797, 0.5002, 0.039], ["Pa", "2b", 0, 0.7494, 0.5], ["Br", "2b", 0, 0.5002, 0.5], ["Br", "2b", 0, 0.9992, 0.5], ["Br", "4c", 0.188, 0.2587, 0.2233], ["Br", "4c", 0.1893, 0.7408, 0.231]], "relaxed_in": "r²SCAN+rVV10", "starting_structure": "a calculated one from the Alexandria database"}, "ground_state": {"method": "r²SCAN+rVV10", "program": "dft", "energy_above_hull_meV_per_atom": 36, "magnetic_order": "ferromagnetic", "kind_of_order_is_decided_in_this_method": false}, "notes_on_the_results": {"notes": ["Because of the f moments of Pa, none of the figures below is given as a value.", "They are fitted to E = −Σ J e·e over pairs of unit vectors, so a positive J favours parallel spins. There are 4 couplings, out to 9.3 Å, which take in those of longer bonds. Of the couplings, 1 is too small to tell from none, and taken as none. The fit misses the energies by 0.01 meV per spin, where those energies span 0.24 meV per spin. The spins are Pa 1.0 μB, by the orders' net moments. Spin–orbit coupling is left out, and the functional describes the f moments of Pa badly, so what follows may be far from the truth.", "The chief couplings in meV, each with the first atom's number of such neighbours: Pa–Pa +0.05 (4 at 6.89 Å), −0.01 (2 at 8.20 Å), +0.01 (4 at 9.29 Å).", "All of one atom's couplings add up to: Pa +0.20 meV.", "In the model this order is stable against every small turn, so no spiral, canting or other order lies lower.", "In a classical Monte Carlo (UppASD) it orders at 0.48 K, against 0.78 K in mean field. The Curie–Weiss temperature is +0.78 K for these classical spins.", "Magnons, by UppASD's linear spin-wave theory without anisotropy: their band is 0.92 meV wide, and the stiffness D of ħω = Dq² is 2.3 meV Å², the geometric mean of three principal values that run from 0.91 to 7.0. That is an exchange stiffness A of 0.00 pJ/m.", "The remaining notes are on the crystal's structure and ground state.", "The crystal's relaxation began in space group P1 with 10 atoms in the primitive cell, and ended within 0.03 Å of the higher symmetry of space group C2.", "The ground state's moments on protactinium are the spins alone, without the orbital moments that spin–orbit coupling brings. The real moments on protactinium, and their order, may be quite different, or they may vanish.", "The magnetic order is undecided, since the lowest states are too close to rank with confidence.", "An earlier run with moments ended about 12 meV per atom below the ground state that is given, in a state of the electrons that the final runs didn't find again. So the crystal's energy is probably too high by about that, and the differences between its magnetic orders are in doubt."]}, "run_times": {"this_property": ["r²SCAN+rVV10 single point, 14 runs (spin-polarised): from 28 s (20 atoms, 36 k-points) to 92 s (40 atoms, 18 k-points) on 16 vCPUs (Intel Xeon), summing to 11 min.", "UppASD, classical Heisenberg Monte Carlo temperature scan with the model's ground state and spin waves (1 spin and 5 couplings per cell, supercells of some thousands of spins): 21 s on 16 vCPUs (AMD EPYC).", "Together these used 3.0 vCPU-hours."]}}